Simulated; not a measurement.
{"material": "Si₀.₅₉₃₇₅Ge₀.₃₁₂₅Sn₀.₀₉₃₇₅/Ge on Ge(110)", "family": "junctions of silicon, germanium and tin", "design": {"substrate": "Ge", "face": "110", "first": "Si0.59375Ge0.3125Sn0.09375", "second": "Ge"}, "junction": "Si₀.₅₉₃₇₅Ge₀.₃₁₂₅Sn₀.₀₉₃₇₅/Ge on Ge(110)", "substrate": "Ge", "face": "110", "method": "VASP. Each layer is strained to the substrate's lattice and relaxed in r²SCAN+rVV10. Its band edges are HSE06's, plus the shift that spin–orbit coupling gives the valence edge in r²SCAN. A superlattice of the two, relaxed in r²SCAN, lines them up. An alloy's conduction edge is the centre of its lowest unfolded valley. Its valence edge comes from the centre of its cell's three top levels, split again by the standard three-band formula, with its parents' calculated splitting under this strain and the cell's own strength of spin–orbit coupling.", "check_against_measurements": {"summary": "Against 19 measured junctions on (001), the barrier for holes missed by 0.10 eV on average, which passed narrowly. Most were measured by only one laboratory each, 17 have pure silicon as one side, and only three differ in tin, by up to 10%. The four barriers for electrons all join silicon to alloys with at most 35% germanium, so those in germanium-rich or tin alloys are unchecked, as are junctions of germanium with its tin alloys, the (110) face and the gaps.", "properties": {"barrier for holes": {"bar": "met", "least_change_taken_as_resolved": "0.2 eV"}, "barrier for electrons": {"bar": "missed, with only four measured junctions against the six needed, though those were 0.05 eV off on average", "least_change_taken_as_resolved": "0.2 eV"}}}, "limits": "The atoms are at rest and the interfaces abrupt. Each layer is taken as coherent and uniform, whether or not it could be grown so. This method's gaps are mostly too small, by up to about 0.3 eV in cubic III–V compounds, 0.5 in cubic II–VI ones and 0.9 in ZnO, so it can close a narrow gap that is really open. Against the centre of the top levels in cells of 256 atoms, in r²SCAN without spin–orbit coupling, an alloy's valence edge was mostly within 0.04 eV, but up to 0.12 too low in alloys of very unlike anions, whose highest, partly localised level lay up to 0.18 above it. The small cell also mixes the valleys, so the conduction edge can lie 0.3 eV above the cell's lowest level, and is then uncertain by about 0.1.", "definition": "A barrier is the step in energy that a carrier meets in passing from the first layer into the second, as the mean of the superlattice's two interfaces. For electrons it is the second layer's conduction edge less the first's, and for holes the first layer's valence edge less the second's.", "barriers_eV": {"HSE06": {"electrons": 0.165, "holes": -0.275}, "HSE06 with spin–orbit coupling": {"electrons": 0.165, "holes": -0.328}}, "alignment_as_calculated": "of type II, with electrons in the first layer and holes in the second, whose edges lie 0.55 eV apart, though its smaller barrier is near enough to zero for the method's error to change the type", "first_layer": {"material": "Si0.59375Ge0.3125Sn0.09375", "cell": "one special quasirandom structure of 32 atoms", "unstrained_a_by_Vegards_law_A": 5.603, "mean_strain_in_plane_percent": 0.84, "strain_along_growth_axis_percent": -0.51, "mean_tensile_stress_in_plane_GPa": 1.8, "mean_bond_lengths_A": {"Ge–Ge": 2.462, "Ge–Sn": 2.591, "Si–Ge": 2.424, "Si–Si": 2.377, "Si–Sn": 2.547}, "band_gap_eV": {"HSE06": 0.922, "HSE06 with spin–orbit coupling": 0.879}, "HSE06_valleys_above_conduction_edge_eV": {"Δ": [0.02, 0.02, 0.0], "X": [0.1, 0.11, 0.05], "L": [0.3, 0.3, 0.4, 0.48], "Γ": [1.23]}, "splitting_of_top_two_valence_bands_from_its_parents_under_this_strain_eV": 0.077, "small_cells_own_highest_level_above_the_valence_edge_eV": 0.022, "structure_before_relaxing": {"cell_A": [[7.99, 0.0, 0.0], [0.0, 11.3, 0.0], [0.0, 0.0, 7.884]], "symbols": ["Si", "Si", "Ge", "Si", "Sn", "Si", "Si", "Si", "Si", "Si", "Ge", "Si", "Si", "Si", "Ge", "Ge", "Si", "Ge", "Si", "Si", "Si", "Ge", "Si", "Ge", "Si", "Ge", "Ge", "Sn", "Si", "Sn", "Si", "Ge"], "positions_A": [[0.0, 0.0, 0.986], [0.0, 1.412, 2.957], [1.998, 2.825, 2.957], [1.998, 4.238, 0.986], [0.0, 0.0, 4.928], [0.0, 1.412, 6.899], [1.998, 2.825, 6.899], [1.998, 4.238, 4.928], [0.0, 5.65, 0.986], [0.0, 7.062, 2.957], [1.998, 8.475, 2.957], [1.998, 9.888, 0.986], [0.0, 5.65, 4.928], [0.0, 7.062, 6.899], [1.998, 8.475, 6.899], [1.998, 9.888, 4.928], [3.995, 0.0, 0.986], [3.995, 1.412, 2.957], [5.993, 2.825, 2.957], [5.993, 4.238, 0.986], [3.995, 0.0, 4.928], [3.995, 1.412, 6.899], [5.993, 2.825, 6.899], [5.993, 4.238, 4.928], [3.995, 5.65, 0.986], [3.995, 7.062, 2.957], [5.993, 8.475, 2.957], [5.993, 9.888, 0.986], [3.995, 5.65, 4.928], [3.995, 7.062, 6.899], [5.993, 8.475, 6.899], [5.993, 9.888, 4.928]]}, "structure_after_relaxing": {"cell_A": [[7.99, 0.0, 0.0], [0.0, 11.3, 0.0], [0.0, 0.0, 7.884]], "symbols": ["Si", "Si", "Ge", "Si", "Sn", "Si", "Si", "Si", "Si", "Si", "Ge", "Si", "Si", "Si", "Ge", "Ge", "Si", "Ge", "Si", "Si", "Si", "Ge", "Si", "Ge", "Si", "Ge", "Ge", "Sn", "Si", "Sn", "Si", "Ge"], "positions_A": [[0.11, 0.147, 0.991], [-0.008, 1.538, 2.85], [1.968, 2.877, 2.955], [1.991, 4.26, 0.974], [-0.013, 0.079, 4.919], [0.023, 1.568, 7.001], [1.986, 2.899, 6.903], [1.973, 4.236, 4.941], [-0.004, 5.636, 0.979], [0.02, 6.988, 2.963], [1.98, 8.444, 2.909], [1.966, 9.972, 1.002], [0.045, 5.641, 4.932], [0.004, 7.024, 6.888], [1.9, 8.529, 6.951], [2.076, 9.861, 4.913], [3.885, 0.056, 0.98], [4.001, 1.428, 2.963], [6.018, 2.829, 2.906], [5.999, 4.234, 1.0], [4.002, -0.01, 4.936], [3.972, 1.457, 6.893], [6.004, 2.851, 6.948], [6.024, 4.208, 4.913], [3.999, 5.499, 1.066], [3.966, 6.952, 2.946], [6.001, 8.326, 3.013], [6.024, 9.935, 0.974], [3.958, 5.509, 4.853], [3.998, 6.999, 6.914], [6.103, 8.411, 6.828], [5.912, 9.818, 4.934]]}}, "second_layer": {"material": "Ge", "cell": "four atoms", "unstrained_a_by_Vegards_law_A": 5.65, "mean_strain_in_plane_percent": 0.0, "strain_along_growth_axis_percent": -0.0, "mean_tensile_stress_in_plane_GPa": -0.1, "mean_bond_lengths_A": {"Ge–Ge": 2.447}, "band_gap_eV": {"HSE06": 0.812, "HSE06 with spin–orbit coupling": 0.716}, "HSE06_valleys_above_conduction_edge_eV": {"L": [-0.0, -0.0, 0.0, 0.0], "Γ": [0.09], "Δ": [0.24, 0.24, 0.24], "X": [0.44, 0.44, 0.44]}, "r2SCAN_splitting_of_top_two_valence_bands_eV": 0.0, "structure_before_relaxing": {"cell_A": [[3.995, 0.0, 0.0], [0.0, 5.65, 0.0], [0.0, 0.0, 3.995]], "symbols": ["Ge", "Ge", "Ge", "Ge"], "positions_A": [[0.0, 0.0, 0.999], [0.0, 1.412, 2.996], [1.998, 2.825, 2.996], [1.998, 4.238, 0.999]]}, "structure_after_relaxing": {"cell_A": [[3.995, 0.0, 0.0], [0.0, 5.65, 0.0], [0.0, 0.0, 3.995]], "symbols": ["Ge", "Ge", "Ge", "Ge"], "positions_A": [[0.0, 0.0, 0.999], [0.0, 1.412, 2.996], [1.998, 2.825, 2.996], [1.998, 4.238, 0.999]]}}, "superlattice_before_relaxing": {"cell_A": [[7.99, 0.0, 0.0], [0.0, 11.3, 0.0], [0.0, 0.0, 31.748]], "symbols": ["Si", "Si", "Ge", "Si", "Sn", "Si", "Si", "Si", "Si", "Si", "Ge", "Si", "Si", "Si", "Ge", "Ge", "Si", "Ge", "Si", "Si", "Si", "Ge", "Si", "Ge", "Si", "Ge", "Ge", "Sn", "Si", "Sn", "Si", "Ge", "Si", "Si", "Ge", "Si", "Sn", "Si", "Si", "Si", "Si", "Si", "Ge", "Si", "Si", "Si", "Ge", "Ge", "Si", "Ge", "Si", "Si", "Si", "Ge", "Si", "Ge", "Si", "Ge", "Ge", "Sn", "Si", "Sn", "Si", "Ge", "Ge", "Ge", "Ge", "Ge", "Ge", "Ge", "Ge", "Ge", "Ge", "Ge", "Ge", "Ge", "Ge", "Ge", "Ge", "Ge", "Ge", "Ge", "Ge", "Ge", "Ge", "Ge", "Ge", "Ge", "Ge", "Ge", "Ge", "Ge", "Ge", "Ge", "Ge", "Ge", "Ge", "Ge", "Ge", "Ge", "Ge", "Ge", "Ge", "Ge", "Ge", "Ge", "Ge", "Ge", "Ge", "Ge", "Ge", "Ge", "Ge", "Ge", "Ge", "Ge", "Ge", "Ge", "Ge", "Ge", "Ge", "Ge", "Ge", "Ge", "Ge", "Ge", "Ge", "Ge"], "positions_A": [[0.11, 0.147, 0.991], [7.982, 1.538, 2.85], [1.968, 2.877, 2.955], [1.991, 4.26, 0.974], [7.978, 0.079, 4.919], [0.023, 1.568, 7.001], [1.986, 2.899, 6.903], [1.973, 4.236, 4.941], [7.986, 5.636, 0.979], [0.02, 6.988, 2.963], [1.98, 8.444, 2.909], [1.966, 9.972, 1.002], [0.045, 5.641, 4.932], [0.004, 7.024, 6.888], [1.9, 8.529, 6.951], [2.076, 9.861, 4.913], [3.885, 0.056, 0.98], [4.001, 1.428, 2.963], [6.018, 2.829, 2.906], [5.999, 4.234, 1.0], [4.002, 11.29, 4.936], [3.972, 1.457, 6.893], [6.004, 2.851, 6.948], [6.024, 4.208, 4.913], [3.999, 5.499, 1.066], [3.966, 6.952, 2.946], [6.001, 8.326, 3.013], [6.024, 9.935, 0.974], [3.958, 5.509, 4.853], [3.998, 6.999, 6.914], [6.103, 8.411, 6.828], [5.912, 9.818, 4.934], [0.11, 0.147, 8.874], [7.982, 1.538, 10.734], [1.968, 2.877, 10.838], [1.991, 4.26, 8.857], [7.978, 0.079, 12.803], [0.023, 1.568, 14.885], [1.986, 2.899, 14.787], [1.973, 4.236, 12.825], [7.986, 5.636, 8.863], [0.02, 6.988, 10.847], [1.98, 8.444, 10.792], [1.966, 9.972, 8.885], [0.045, 5.641, 12.816], [0.004, 7.024, 14.772], [1.9, 8.529, 14.835], [2.076, 9.861, 12.797], [3.885, 0.056, 8.863], [4.001, 1.428, 10.847], [6.018, 2.829, 10.79], [5.999, 4.234, 8.884], [4.002, 11.29, 12.82], [3.972, 1.457, 14.777], [6.004, 2.851, 14.831], [6.024, 4.208, 12.797], [3.999, 5.499, 8.95], [3.966, 6.952, 10.83], [6.001, 8.326, 10.896], [6.024, 9.935, 8.857], [3.958, 5.509, 12.737], [3.998, 6.999, 14.798], [6.103, 8.411, 14.712], [5.912, 9.818, 12.818], [7.99, 0.0, 16.766], [7.99, 1.412, 18.764], [1.998, 2.825, 18.764], [1.998, 4.238, 16.766], [7.99, 0.0, 20.761], [7.99, 1.412, 22.759], [1.998, 2.825, 22.759], [1.998, 4.238, 20.761], [7.99, 0.0, 24.757], [7.99, 1.412, 26.754], [1.998, 2.825, 26.754], [1.998, 4.238, 24.757], [7.99, 0.0, 28.752], [7.99, 1.412, 30.749], [1.998, 2.825, 30.749], [1.998, 4.238, 28.752], [7.99, 5.65, 16.766], [7.99, 7.062, 18.764], [1.998, 8.475, 18.764], [1.998, 9.888, 16.766], [7.99, 5.65, 20.761], [7.99, 7.062, 22.759], [1.998, 8.475, 22.759], [1.998, 9.888, 20.761], [7.99, 5.65, 24.757], [7.99, 7.062, 26.754], [1.998, 8.475, 26.754], [1.998, 9.888, 24.757], [7.99, 5.65, 28.752], [7.99, 7.062, 30.749], [1.998, 8.475, 30.749], [1.998, 9.888, 28.752], [3.995, 0.0, 16.766], [3.995, 1.412, 18.764], [5.993, 2.825, 18.764], [5.993, 4.238, 16.766], [3.995, 0.0, 20.761], [3.995, 1.412, 22.759], [5.993, 2.825, 22.759], [5.993, 4.238, 20.761], [3.995, 0.0, 24.757], [3.995, 1.412, 26.754], [5.993, 2.825, 26.754], [5.993, 4.238, 24.757], [3.995, 0.0, 28.752], [3.995, 1.412, 30.749], [5.993, 2.825, 30.749], [5.993, 4.238, 28.752], [3.995, 5.65, 16.766], [3.995, 7.062, 18.764], [5.993, 8.475, 18.764], [5.993, 9.888, 16.766], [3.995, 5.65, 20.761], [3.995, 7.062, 22.759], [5.993, 8.475, 22.759], [5.993, 9.888, 20.761], [3.995, 5.65, 24.757], [3.995, 7.062, 26.754], [5.993, 8.475, 26.754], [5.993, 9.888, 24.757], [3.995, 5.65, 28.752], [3.995, 7.062, 30.749], [5.993, 8.475, 30.749], [5.993, 9.888, 28.752]]}, "superlattice_after_relaxing": {"cell_A": [[7.99, 0.0, 0.0], [0.0, 11.3, 0.0], [0.0, 0.0, 31.748]], "symbols": ["Si", "Si", "Ge", "Si", "Sn", "Si", "Si", "Si", "Si", "Si", "Ge", "Si", "Si", "Si", "Ge", "Ge", "Si", "Ge", "Si", "Si", "Si", "Ge", "Si", "Ge", "Si", "Ge", "Ge", "Sn", "Si", "Sn", "Si", "Ge", "Si", "Si", "Ge", "Si", "Sn", "Si", "Si", "Si", "Si", "Si", "Ge", "Si", "Si", "Si", "Ge", "Ge", "Si", "Ge", "Si", "Si", "Si", "Ge", "Si", "Ge", "Si", "Ge", "Ge", "Sn", "Si", "Sn", "Si", "Ge", "Ge", "Ge", "Ge", "Ge", "Ge", "Ge", "Ge", "Ge", "Ge", "Ge", "Ge", "Ge", "Ge", "Ge", "Ge", "Ge", "Ge", "Ge", "Ge", "Ge", "Ge", "Ge", "Ge", "Ge", "Ge", "Ge", "Ge", "Ge", "Ge", "Ge", "Ge", "Ge", "Ge", "Ge", "Ge", "Ge", "Ge", "Ge", "Ge", "Ge", "Ge", "Ge", "Ge", "Ge", "Ge", "Ge", "Ge", "Ge", "Ge", "Ge", "Ge", "Ge", "Ge", "Ge", "Ge", "Ge", "Ge", "Ge", "Ge", "Ge", "Ge", "Ge", "Ge", "Ge"], "positions_A": [[0.117, 0.076, 0.983], [7.988, 1.559, 2.789], [1.983, 2.898, 2.954], [2.003, 4.3, 0.988], [7.979, 0.108, 4.881], [0.024, 1.572, 6.986], [1.987, 2.903, 6.904], [1.97, 4.24, 4.948], [7.989, 5.621, 1.048], [0.023, 6.994, 2.997], [1.988, 8.436, 2.925], [1.992, 9.937, 1.016], [0.045, 5.645, 4.95], [0.004, 7.036, 6.89], [1.899, 8.539, 6.937], [2.074, 9.879, 4.906], [3.88, 0.051, 1.026], [4.001, 1.441, 2.982], [6.008, 2.847, 2.898], [5.987, 4.277, 1.014], [4.004, 11.3, 4.943], [3.973, 1.464, 6.892], [6.006, 2.854, 6.941], [6.03, 4.206, 4.912], [3.998, 5.598, 0.942], [3.969, 6.948, 2.912], [5.999, 8.319, 3.031], [5.999, 9.923, 0.995], [3.961, 5.501, 4.822], [4.002, 7.011, 6.88], [6.107, 8.427, 6.837], [5.919, 9.834, 4.939], [0.111, 0.151, 8.862], [7.987, 1.551, 10.717], [1.968, 2.899, 10.83], [1.991, 4.274, 8.847], [7.978, 0.084, 12.785], [0.0, 1.559, 14.874], [1.989, 2.851, 14.756], [1.966, 4.246, 12.831], [7.986, 5.645, 8.851], [0.022, 6.993, 10.827], [1.979, 8.448, 10.77], [1.966, 9.978, 8.87], [0.029, 5.654, 12.79], [-0.023, 7.073, 14.712], [1.905, 8.497, 14.767], [2.079, 9.871, 12.764], [3.882, 0.062, 8.854], [3.999, 1.443, 10.824], [6.019, 2.836, 10.76], [6.0, 4.245, 8.864], [4.005, 11.292, 12.777], [3.995, 1.445, 14.717], [6.0, 2.841, 14.761], [6.024, 4.215, 12.755], [4.001, 5.513, 8.925], [3.964, 6.954, 10.82], [6.002, 8.325, 10.925], [6.022, 9.94, 8.88], [3.965, 5.512, 12.734], [4.023, 7.018, 14.79], [6.092, 8.497, 14.805], [5.911, 9.831, 12.846], [7.989, 0.077, 16.773], [7.989, 1.392, 18.818], [1.983, 2.805, 18.759], [1.981, 4.203, 16.748], [7.99, -0.027, 20.794], [7.99, 1.408, 22.771], [1.997, 2.823, 22.754], [2.003, 4.235, 20.75], [7.988, -0.004, 24.766], [7.985, 1.397, 26.769], [1.997, 2.8, 26.76], [1.996, 4.222, 24.766], [7.991, -0.004, 28.77], [8.015, 1.422, 30.761], [1.99, 2.88, 30.782], [2.0, 4.224, 28.744], [7.986, 5.668, 16.693], [7.989, 7.054, 18.728], [1.988, 8.485, 18.744], [1.971, 9.924, 16.75], [7.992, 5.645, 20.742], [7.991, 7.047, 22.758], [1.999, 8.462, 22.773], [2.0, 9.869, 20.768], [7.99, 5.64, 24.771], [7.986, 7.057, 26.778], [1.997, 8.47, 26.777], [1.994, 9.88, 24.771], [8.001, 5.636, 28.781], [8.011, 7.015, 30.812], [1.991, 8.5, 30.816], [1.996, 9.876, 28.784], [4.002, 0.004, 16.717], [3.998, 1.401, 18.74], [6.008, 2.808, 18.768], [6.006, 4.199, 16.751], [3.994, -0.007, 20.753], [3.993, 1.406, 22.759], [5.992, 2.823, 22.764], [5.987, 4.238, 20.759], [3.996, -0.008, 24.764], [3.998, 1.393, 26.778], [5.991, 2.817, 26.786], [5.992, 4.224, 24.777], [3.992, 0.001, 28.8], [3.969, 1.43, 30.81], [5.999, 2.834, 30.824], [5.989, 4.227, 28.796], [3.995, 5.554, 16.901], [3.995, 7.073, 18.798], [6.002, 8.485, 18.744], [6.026, 9.902, 16.74], [3.993, 5.661, 20.79], [3.993, 7.048, 22.793], [5.99, 8.458, 22.754], [5.989, 9.871, 20.76], [3.993, 5.636, 24.783], [3.997, 7.058, 26.769], [5.991, 8.478, 26.733], [5.994, 9.88, 24.738], [3.983, 5.642, 28.759], [3.973, 7.032, 30.767], [5.998, 8.39, 30.663], [5.992, 9.875, 28.733]]}, "run_times": ["r²SCAN+rVV10 relaxation of a strained layer in VASP, 2 runs (4 to 32 atoms): 65 to 1,163 s each on 16 vCPUs (Intel Xeon).", "r²SCAN and HSE06 levels of a strained layer in VASP, 2 runs (4 to 32 atoms): 246 to 993 s each on 16 vCPUs (Intel Xeon).", "r²SCAN levels of a strained layer, without and with spin–orbit coupling, in VASP, 2 runs (4 to 32 atoms): 62 to 439 s each on 16 vCPUs (Intel Xeon).", "r²SCAN relaxation of the superlattice in VASP (128 atoms): 2,988 s on 60 vCPUs (AMD EPYC)."]}